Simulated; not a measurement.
{"formula": "BaMg4Cu", "space_group": "Pmma", "property": "optical response and colour of a metal", "method": {"name": "r²SCAN", "program": "dft", "known_error": "In our tests on 21 metals, its reflectance near 633 nm missed the measured one by 4 percentage points in the median, but by 19 to 28 in copper, TiN and AuAl₂, and in an earlier test by 38 in VN."}, "notes": ["The spectrum is that of independent particles, without local fields or spin–orbit coupling. The free electrons' damping isn't calculated, but taken as 0.1 eV. The transitions between bands are smeared by 0.1 eV, and their lifetimes, which would smooth peaks and dips, are left out.", "A reflectance is a flat surface's at normal incidence, and the colour is that of its mirror reflection in daylight. They and ε are means over polarisations. The film is free-standing and has that mean ε, and the sunlight is AM1.5G. The sphere is far smaller than the wavelength, and a value for a range is a mean over photon energy.", "The lowest plasmon is taken as the first energy at which ε₁ rises through zero with an ε₂ under 2, or under 5 if that zero is sharp. The strongest peak of energy loss can lie far higher. Over 8 eV ε₁ often grazes zero, so the plasmon can be many eV wide, and another zero could have counted. Its energy hasn't been tested against measurement."], "values": {"unscreened_plasma_energy_of_free_electrons_eV": 3.91, "least_unscreened_plasma_energy_over_polarisations_eV": 2.46, "polarisation_of_plasmon_and_onset": "along b", "lowest_plasmon_eV": 9.43, "interband_onset_eV": null, "reflectance_percent": {"450 nm": 69, "550 nm": 70, "633 nm": 68, "650 nm": 69}, "permittivity_at_633_nm": {"ε1": -12, "ε2": 16}, "interband_ε2": {"0.5 eV": 84, "0.75 eV": 43, "1 eV": 33, "1.25 eV": 27, "1.5 eV": 22, "2 eV": 16, "3 eV": 6.1, "5 eV": 1.8}, "plasmonic_quality_−ε1/ε2_at_633_nm": 0.75, "colour_CIELAB": {"L*": 86, "a*": 0, "b*": 0, "C*": 0}, "sunlight_absorbed_by_an_opaque_piece_percent": 29, "daylight_through_a_10_nm_film_percent": 28, "width_of_hyperbolic_range_eV": 0.0, "absorption_of_a_small_sphere_in_water_um2_per_um3": {"400 to 700 nm": 19, "700 to 1350 nm": 4.6}, "mean_interband_ε2_from_800_to_2500_nm": 38}, "structure": {"cell": {"a": 8.936, "b": 4.31, "c": 8.22}, "sites": [["Ba", "2e", 0.25, 0, 0.4125], ["Mg", "2a", 0, 0, 0], ["Mg", "2f", 0.25, 0.5, 0.0453], ["Mg", "4j", 0.0706, 0.5, 0.7299], ["Cu", "2e", 0.25, 0, 0.8262]], "relaxed_in": "r²SCAN", "starting_structure": "a calculated one from the Alexandria database"}, "ground_state": {"method": "r²SCAN", "program": "dft", "energy_above_hull_meV_per_atom": 34, "magnetic_order": "none"}, "notes_on_the_results": {"notes": ["The free electrons' plasma energy is 3.91 eV (4.0 along a, 4.9 along b and 2.5 along c). The plasmon is given for light polarised along b, where the crystal conducts best. With the transitions between bands, the lowest plasmon lies at 9.43 eV, where that polarisation's ε₁ rises through zero and ε₂, with the free electrons' part, is 0.38.", "For light polarised along b, the ε₂ of the transitions between bands is already over 1 at 0.3 eV, the lowest energy that is looked at, so no onset is given. A clear window, in which it stays under 1 just above the plasmon, is looked for only where the plasmon lies under 5 eV.", "At 633 nm, depending on the polarisation, it reflects 67% along a, 73% along b and 65% along c, a contrast of 8 points.", "The absorption of a small sphere of it in water has no strong, clear peak between 0.5 and 5 eV, but rises to 265 μm² per μm³ by 5 eV. The sphere's plasmon needs ε₁ near −3.5 and a small ε₂."]}, "run_times": {"this_property": ["r²SCAN single point with independent-particle optics (12 atoms, 192 k-points, 96-point k-mesh for the optics, 169 bands, k·p interpolation between the k-points): 2.4 min on 4 vCPUs (AMD EPYC)."]}}